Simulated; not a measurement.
{"formula": "Ti3Co20B6", "space_group": "Fm-3m", "property": "magnetocrystalline anisotropy and orbital moments", "method": {"name": "r²SCAN with spin–orbit coupling, by second variation with a local stand-in for r²SCAN's exchange–correlation kernel in the spins' response", "program": "dft", "known_error": "We haven't tested its orbital moments against measurements."}, "notes": ["Orbital moments are means over a site's atoms, within atomic spheres, in second variation, and positive where parallel to the atom's spin.", "The finest k-mesh has 125 points, with 159 empty bands and a smearing of 0.1 eV.", "An element's sites are numbered as they come in the structure.", "The remaining notes are on the crystal's structure and ground state.", "r²SCAN puts the magnetic metals Cr, Fe and Co too low in energy beside many of their compounds, so one that has been made can seem unstable, most of all where that element is among its competing phases.", "r²SCAN can give a metal moments that are too large, or that the real one lacks, and can choose the wrong order."], "structure": {"cell": {"a": 10.459}, "sites": [["Ti", "4a", 0, 0, 0], ["Ti", "8c", 0.25, 0.25, 0.25], ["Co", "32f", 0.383, 0.383, 0.383], ["Co", "48h", 0, 0.1735, 0.1735], ["B", "24e", 0.2686, 0, 0]], "relaxed_in": "r²SCAN", "starting_structure": "a calculated one from the Materials Project"}, "values": {"anisotropy_constant_MJ_per_m3": null, "spin_magnetisation_T": 0.96, "orbital_moments_μB": {"spins along a": {"Ti1": -0.019, "Ti2": -0.011, "Co1": 0.047, "Co2": 0.058}}}, "measured": ["Measured on Ti3Co20B6 (phase not stated): saturation moment per atom 0.469 μB (4.2 K, at 1.8 T)."], "ground_state": {"method": "r²SCAN", "program": "dft", "energy_above_hull_meV_per_atom": 77, "magnetic_order": "ferromagnetic"}, "notes_on_the_results": {"notes": ["Spin–orbit coupling is added to the collinear state by second variation. In r²SCAN the spin moments within atomic spheres are Ti1 −0.48, Ti2 −0.45, Co1 1.13, Co2 1.53, B −0.09 μB.", "The crystal and its order are cubic, so to second order in the coupling no direction is favoured. The fourth-order constant that is left isn't calculated. In a metal it is usually some hundredths of a MJ/m³, but can be much more where an atom has a large orbital moment."]}, "run_times": {"this_property": ["r²SCAN single point with force-theorem magnetic anisotropy (29 atoms, 5×5×5 k-mesh, spin-polarised): 62 s on 16 vCPUs (AMD EPYC)."]}}